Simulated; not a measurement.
{"formula": "Pt3Si", "space_group": "I4/mcm", "property": "Bader charges", "method": {"name": "r²SCAN, with Bader's analysis of the density", "program": "our DFT code", "known_error": "In our tests on over 100 crystals, our DFT code's and VASP's mean charges of an element differed by 0.01 e in the median, and by about 0.3 e at most, in perchlorates, where our DFT code's match a calculation with all the electrons."}, "notes": ["Sites are numbered by element in the order of the structure's list, and are given only where an element's atoms differ by 0.05 e or more.", "A Bader charge is not an oxidation state: in a salt it's usually smaller, and in an alloy it also counts how the atoms share the space.", "Our own script averages the atoms' charges, and gives any maximum of the density on a bond between two like atoms of a non-metal or metalloid to those atoms.", "Electrons between the atoms, as in an electride, count as an atom's unless the density has a maximum there.", "The values leave out spin–orbit coupling."], "caution": "The crystal's structure or ground state is in some doubt; see the notes after the results.", "structure": {"cell": {"a": 5.491, "c": 7.816}, "sites": [["Pt", "4a", 0, 0, 0.25], ["Pt", "8h", 0.1811, 0.6811, 0], ["Si", "4b", 0, 0.5, 0.25]], "relaxed_in": "r²SCAN", "starting_structure": "a guess, made by putting other elements into another crystal's structure, and relaxing or resizing it with learned potentials"}, "values": {"mean_charges_e": {"Pt": -0.52, "Si": 1.57}, "charges_of_unlike_sites_e": {"Pt1": -0.36, "Pt2": -0.6}, "mean_basin_volumes_Å3": {"Pt": 16.8, "Si": 8.4}}, "ground_state": {"method": "r²SCAN", "program": "our DFT code", "energy_above_hull_meV_per_atom": 109, "magnetic_order": "none"}, "notes_on_the_results": {"notes": ["The remaining notes are on the crystal's structure and ground state.", "Another structure of this formula, one from the Materials Project in space group Pnma, lies 37 meV per atom below the crystal."]}, "run_times": {"this_property": ["Our DFT code, r²SCAN single point with Bader charges (8 atoms, 9×9×9 k-mesh): 23 s on 4 vCPUs (AMD EPYC)."]}}